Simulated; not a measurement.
{"formula": "CsCu2ICl2", "space_group": "P2_1/m", "property": "Bader charges", "method": {"name": "r²SCAN+rVV10, with Bader's analysis of the density", "program": "our DFT code", "known_error": "In our tests on over 100 crystals, our DFT code's and VASP's mean charges of an element differed by 0.01 e in the median, and by about 0.3 e at most, in perchlorates, where our DFT code's match a calculation with all the electrons."}, "notes": ["A Bader charge is not an oxidation state: in a salt it's usually smaller, and in an alloy it also counts how the atoms share the space.", "Our own script averages the atoms' charges, and gives any maximum of the density on a bond between two like atoms of a non-metal or metalloid to those atoms.", "The values leave out spin–orbit coupling.", "The remaining notes are on the crystal's structure and ground state.", "r²SCAN+rVV10 puts Cu's and Ag's filled d levels too high, so such a compound's gap is typically 1 to 2 eV too narrow, and can close."], "structure": {"cell": {"a": 7.481, "b": 5.538, "c": 8.487, "beta": 110.19}, "sites": [["Cs", "2e", 0.1654, 0.25, 0.3586], ["Cu", "4f", 0.3878, 0.5088, 0.8501], ["I", "2e", 0.7015, 0.25, 0.9151], ["Cl", "2e", 0.1226, 0.25, 0.7494], ["Cl", "2e", 0.6393, 0.25, 0.3839]], "relaxed_in": "r²SCAN+rVV10", "starting_structure": "a calculated one from the Materials Project"}, "values": {"mean_charges_e": {"Cs": 0.86, "Cu": 0.47, "I": -0.37, "Cl": -0.71}, "mean_basin_volumes_Å3": {"Cs": 36.6, "Cu": 13.5, "I": 41.5, "Cl": 29.9}}, "ground_state": {"method": "r²SCAN+rVV10", "program": "our DFT code", "energy_above_hull_meV_per_atom": 0, "magnetic_order": "none"}, "run_times": {"this_property": ["Our DFT code, r²SCAN+rVV10 single point with Bader charges (12 atoms, 120 k-points): 13 s on 16 vCPUs (AMD EPYC)."]}}